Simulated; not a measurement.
{"formula": "MgIrPdZn", "space_group": "Pmmm", "property": "electric field gradients and quadrupole couplings", "method": {"name": "r²SCAN", "program": "our DFT code", "known_error": "These runs use's own PAW data, which differ from the ground state's."}, "notes": ["The gradients are for atoms at rest. Vzz is the tensor's principal value of largest size. A coupling is the size of eQVzz/h, for the isotope's tabulated quadrupole moment Q (Stone, IAEA, INDC(NDS)-0833, 2021).", "Spin–orbit coupling is left out, which can move the gradients at and beside Ir. In our tests it moved some heavy elements' by next to nothing, and Bi's in Bi₂Se₃ by over half."], "caution": "Some of these results are doubtful; see the notes after them.", "values": {"sites": {"Mg": {"Vzz_1e21_V_per_m2": 1.29, "asymmetry": 0.44, "isotope": "25Mg", "quadrupole_coupling_size_MHz": 6.19, "highest_NQR_line_MHz": 1.79}, "Ir": {"Vzz_1e21_V_per_m2": -7.12, "asymmetry": 0.58, "Vzz_axis": "along a", "isotope": "191Ir", "quadrupole_coupling_size_MHz": 140, "highest_NQR_line_MHz": 74.1}, "Pd": {"Vzz_1e21_V_per_m2": -4.38, "asymmetry": 0.57, "isotope": "105Pd", "quadrupole_coupling_size_MHz": 70.0, "highest_NQR_line_MHz": 19.9}, "Zn": {"Vzz_1e21_V_per_m2": -3.89, "asymmetry": 0.83, "isotope": "67Zn", "quadrupole_coupling_size_MHz": 11.5, "highest_NQR_line_MHz": 3.12}}}, "structure": {"cell": {"a": 3.126, "b": 4.226, "c": 4.313}, "sites": [["Mg", "1a", 0, 0, 0], ["Ir", "1d", 0.5, 0, 0.5], ["Pd", "1f", 0.5, 0.5, 0], ["Zn", "1g", 0, 0.5, 0.5]], "relaxed_in": "r²SCAN", "starting_structure": "a calculated one from the Alexandria database"}, "ground_state": {"method": "r²SCAN", "program": "our DFT code", "energy_above_hull_meV_per_atom": 11, "magnetic_order": "none"}, "notes_on_the_results": {"notes": ["By Löwdin's projections in our DFT code, Ir's d orbitals hold 8.60 electrons, and dxy + dx²−y² − (dxz + dyz)/2 − dz² is +0.08, with z along the axis of Vzz. These counts move charge from anions to cations, so they compare only between sites with like neighbours, and to about 0.03 electron. A positive imbalance makes Vzz more positive, but uneven p orbitals, which aren't counted, often outweigh it.", "The gradient at Pd is what is left of large parts that cancel. In our repeats of gradients over 0.3 × 10²¹ V/m² that passed our other checks, our DFT code's and VASP's sizes differed by over a quarter at 3 of 36 sites of Pd.", "The gradient at Ir is less sure than the known error says.", "At Mg, Pd and Zn, a coarser mesh of k-points may change the gradient by up to a quarter, or by 0.04 × 10²¹ V/m² where it is small.", "Where the asymmetry is near 1, Vzz's sign and axis say little."]}, "run_times": {"this_property": ["Our DFT code, r²SCAN single point with electric field gradients (4 atoms, 17,100 k-points): 4.0 min on 4 vCPUs (Intel Xeon).", "Our DFT code, r²SCAN single point with electric field gradients on a coarser k-mesh as a check (4 atoms, 6,916 k-points): 90 s on 4 vCPUs (Intel Xeon).", "Our DFT code, r²SCAN single point (4 atoms, 3,630 k-points): 33 s on 4 vCPUs (AMD EPYC).", "Together these used 24 vCPU-minutes."]}}